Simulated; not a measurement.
{"formula": "Mg3CdTe4", "space_group": "P-43m", "property": "a dopant's or impurity's charge states, levels and formation energy", "of": {"defect": "Ti on Mg's site"}, "series": ["Guests on Mg's site in Mg3CdTe4 (P-43m)", "Ti on Mg's site in different crystals"], "results": {"r²SCAN+rVV10": {"method": {"name": "r²SCAN+rVV10 supercell at one k-point, searched from several starting structures in PBEsol, corrected for its size, and set against HSE06's band edges, with the energies of the states that are stable or nearly so from a larger supercell of 96 atoms", "program": "VASP 6.6.1 for the supercells and the alignment of the band edges, and our DFT code for the host's permittivities, gap in HSE06 and competing phases, with our own scripts for the search, the relaxations and the size correction", "known_error": "As it's run here, against 45 measured levels of 3d metals on a site (19 in Si or Ge), this method was 0.21 eV off on average, or 17% of the gap (101% at worst), and mostly too high, where guessing mid-gap is 24% off. Any that it didn't find in the gap (8) count as at its edge. That missed our pass mark, since it often mistook the change from one guest to another. As it's run here, 30 levels of 3d metals were 0.19 eV from measured ones on average, or 22% of their mean depth, and mostly too high. Any that it didn't find in the gap (1) count as at its edge. The tests of the method as it's run here weren't blind: the calculation, and our rules for which values count, were refined after results on those cases had been seen, though nothing was fitted to them. With earlier builds and no larger supercell, a blind test passed our mark on 28 levels of Ti to Cu, nearly all in tetrahedral semiconductors, whose depths were 0.18 eV from measured ones on average (21% of the mean depth), though both in gaps of over 3.5 eV were 0.8 eV too high. Formation energies were checked only for 8 interstitial 3d metals in Si, and were 0.43 eV (16%) from measured ones on average, and mostly too low.", "formation_energies": "They are VASP's, all lowered by 0.06 eV, which is our DFT code's difference from it on single points at a charge of 0, each with its own elements. That is because VASP's PAW files here are lighter."}, "values": {"host_band_gap_in_HSE06_eV": 2.75, "stable_charges": [2, 1, 0], "transition_levels": [{"charges": "+2/+1", "above_valence_band_eV": 0.57, "below_conduction_band_eV": 2.18}, {"charges": "+1/0", "above_valence_band_eV": 1.31, "below_conduction_band_eV": 1.44}], "formation_energy_with_fermi_level_at_valence_band_top_eV": {"+2": -0.9, "+1": -0.33, "0": 0.99, "-1": 4.24, "-2": 7.15}, "formation_energy_with_fermi_level_in_mid_gap_eV": 0.99, "growth_for_these_energies": {"favours_the_defect": "most", "chemical_potentials_from_elements_at_0_K_eV": {"Ti": -0.69, "Mg": -1.02}, "in_equilibrium_with": ["elemental Cd", "solid CdTe from the Materials Project", "solid Ti₃Te₄ from the Materials Project", "solid MgTe from the Materials Project"]}, "unpaired_electrons": {"+2": 0, "+1": 1, "0": 2}, "capture_of_a_carrier": {"charge_before": 1, "captures": "electron", "zero_phonon_line_eV": 1.44, "relaxation_energy_eV": 0.25, "mean_phonon_energy_meV": 24, "huang_rhys_factor": 10.8, "classical_barrier_to_nonradiative_capture_eV": 1.39, "emission_peak_if_radiative_eV": 1.19, "emission_width_at_300_K_eV": 0.28}}, "bader_charges": {"method": "Bader's partition of r²SCAN+rVV10's density in our DFT code, on VASP's structures and spins, in units of e. They are usually much smaller than formal charges.", "by_the_cell's_charge": {"+2": {"guest": 1.56, "atom_that_it_replaces": 1.6, "nearest_neighbours": [{"element": "Te", "count": 4, "mean_charge": -1.08, "in_the_perfect_crystal": -1.36}]}, "+1": {"guest": 1.48, "atom_that_it_replaces": 1.6, "nearest_neighbours": [{"element": "Te", "count": 4, "mean_charge": -1.18, "in_the_perfect_crystal": -1.36}]}, "0": {"guest": 1.26, "atom_that_it_replaces": 1.6, "nearest_neighbours": [{"element": "Te", "count": 4, "mean_charge": -1.26, "in_the_perfect_crystal": -1.36}]}}}, "second_code": {"method": "Our DFT code repeated the stable states in r²SCAN+rVV10 as single points on VASP's structures and spins, with its own PAW files and its own energies of the elements. It then searched each for a lower electronic state, with the spin free and the atoms held. The structures, the band edges, any change in a larger supercell and any hydrogen-like estimate are taken from the first calculation, so those aren't checked.", "levels_above_valence_band": {"(+2/+1)": {"VASP_eV": 0.57, "dft_eV": 0.54, "difference_as_percent_of_the_gap": -1.2}, "(+1/0)": {"VASP_eV": 1.31, "dft_eV": 1.32, "difference_as_percent_of_the_gap": 0.4}}, "formation_energy_from_the_elements_in_mid_gap": {"VASP_eV": 1.38, "dft_eV": 1.32, "difference_as_percent": -4.4}, "search_by_charge": {"+2": "It found no state more than 0.05 eV lower.", "+1": "It found no state more than 0.05 eV lower.", "0": "It found no state more than 0.05 eV lower."}}, "g0w0": {"method": "Our DFT code ran G₀W₀ from r²SCAN, without spin–orbit coupling, on the host's own cell, with a k-mesh of 3×3×3, and on the defect's closed shells, with the supercell's 48 sites and one k-point. A closed shell's quasiparticle gives the level with the atoms held, and our own code corrects that for the cell's size, taking its charge as a point. VASP's energy of the relaxation that follows is added where an electron leaves, and subtracted where one arrives. A level that takes several electrons at once is the mean of its steps. These levels weren't converged in the cell's size or checked against measurements, and a d or f level can depend strongly on the functional from which G₀W₀ starts.", "host's_gap_eV": 3.29, "levels": {"(+2/+1)": {"r²SCAN+rVV10's_level_as_percent_of_HSE06's_gap": 21, "doubt": "Our DFT code warned of this quasiparticle, or it mixes several of r²SCAN's orbitals.", "G₀W₀'s_level_above_its_valence_band_eV": 0.93, "as_percent_of_its_gap": 28, "steps": [{"from_charge": 2, "to_charge": 1, "G₀W₀'s_level_with_the_atoms_held_eV": 1.15, "r²SCAN+rVV10's_relaxation_energy_eV": 0.24, "change_in_a_larger_supercell_eV": 0.02}]}}}}, "HSE06": {"method": {"name": "HSE06 supercell at one k-point, with the atoms relaxed from where r²SCAN+rVV10 left them after a search in PBEsol, and corrected for its size, with r²SCAN+rVV10's changes of energy in a larger supercell of 96 atoms", "program": "Our DFT code, after the semilocal runs in VASP 6.6.1, with our own scripts for the search, the relaxations and the size correction", "known_error": "As it's run here, against 45 measured levels of 3d metals on a site (19 in Si or Ge), this method was 0.18 eV off on average, or 16% of the gap (101% at worst), where guessing mid-gap is 24% off. Any that it didn't find in the gap (7) count as at its edge. That missed our pass mark, since it often mistook the change from one guest to another. As it's run here, 30 levels of 3d metals were 0.18 eV from measured ones on average, or 21% of their mean depth. Any that it didn't find in the gap (5) count as at its edge. The tests of the method as it's run here weren't blind: the calculation, and our rules for which values count, were refined after results on those cases had been seen, though nothing was fitted to them."}, "values": {"host_band_gap_eV": 2.75, "stable_charges": [2, 1, 0], "transition_levels": [{"charges": "+2/+1", "above_valence_band_eV": 0.12, "below_conduction_band_eV": 2.63}, {"charges": "+1/0", "above_valence_band_eV": 1.11, "below_conduction_band_eV": 1.65}], "capture_of_a_carrier": {"charge_before": 1, "captures": "electron", "zero_phonon_line_eV": 1.65, "relaxation_energy_eV": 0.31, "mean_phonon_energy_meV": 22, "huang_rhys_factor": 14.0, "classical_barrier_to_nonradiative_capture_eV": 1.43, "emission_peak_if_radiative_eV": 1.34, "emission_width_at_300_K_eV": 0.31}}}, "DD-RSH-CAM": {"method": {"name": "DD-RSH-CAM supercell at one k-point, with the atoms relaxed from where r²SCAN+rVV10 left them after a search in PBEsol, and corrected for its size, with r²SCAN+rVV10's changes of energy in a larger supercell of 96 atoms", "program": "Our DFT code, after the semilocal runs in VASP 6.6.1, with our own scripts for the search, the relaxations and the size correction", "known_error": "As it's run here, against 42 measured levels of 3d metals on a site (19 in Si or Ge), this method was 0.23 eV off on average, or 19% of the gap (89% at worst), where guessing mid-gap is 24% off. Any that it didn't find in the gap (7) count as at its edge. That missed our pass mark, since it often mistook the change from one guest to another. It gave no value for 3 more. As it's run here, 27 levels of 3d metals were 0.44 eV from measured ones on average, or 51% of their mean depth. We count that as a miss. Any that it didn't find in the gap (7) count as at its edge. It gave no value for 3 more, which may be the harder ones. The tests of the method as it's run here weren't blind: the calculation, and our rules for which values count, were refined after results on those cases had been seen, though nothing was fitted to them."}, "values": {"host_band_gap_eV": 3.35, "stable_charges": [1, 0], "transition_levels": [{"charges": "+1/0", "above_valence_band_eV": 1.1, "below_conduction_band_eV": 2.25}], "capture_of_a_carrier": {"charge_before": 1, "captures": "electron", "zero_phonon_line_eV": 2.25, "relaxation_energy_eV": 0.34, "mean_phonon_energy_meV": 22, "huang_rhys_factor": 15.5, "classical_barrier_to_nonradiative_capture_eV": 2.68, "emission_peak_if_radiative_eV": 1.91, "emission_width_at_300_K_eV": 0.32}}}}, "agreement": "The functionals r²SCAN+rVV10, HSE06 and DD-RSH-CAM agree that this defect can turn positive (a donor level), but not on its charges: in r²SCAN+rVV10 and HSE06 it is stable at a charge of +2, +1 and 0; in DD-RSH-CAM at +1 and 0. A level counts here however deep it is, and needn't dope the crystal. Of the levels that can be compared, (+2/+1) differs most: r²SCAN+rVV10 and HSE06 put it 21% and 4% of the way up their gaps, and differ by 17% of the gap. These results aren't independent: the hybrids start from r²SCAN+rVV10's structures and spins, or from each other's, and try no other charge, and r²SCAN+rVV10 takes HSE06's band edges.", "formation_energy_from_the_elements_in_mid_gap": {"about": "The guest comes from its element at 0 K, and any atom that it replaces returns to its own, so no compound limits their chemical potentials. The Fermi level is in the middle of HSE06's gap, and each method has its own lowest charge there. The elements have r²SCAN's structures and magnetic orders in each method, but for weak moments and moves worth under 0.05 eV, and any change that r²SCAN found in a larger supercell is added in each. Unless it's noted otherwise, the r²SCAN and rev-vdW-DF2 values are VASP's, shifted by our DFT code's difference from it on single points in r²SCAN. The HSE06 value comes from the same code and supercells as its levels, with no dispersion forces. The rev-vdW-DF2 value comes from single points in VASP on r²SCAN's structures and spins, at each charge within 0.5 eV of the lowest in r²SCAN. HSE06's and rev-vdW-DF2's formation energies haven't been checked against measurements. The charge in mid-gap is 0 in r²SCAN+rVV10, 0 in HSE06, +1 in rev-vdW-DF2. HSE06's value rests on elemental Ti, and a hybrid is poorly suited to a metal with partly filled d bands.", "r²SCAN+rVV10": {"program": "VASP, shifted towards our DFT code", "charge": 0, "energy_eV": 1.32}, "HSE06": {"program": "our DFT code", "charge": 0, "energy_eV": 0.78, "by_charge_with_fermi_level_at_valence_band_top_eV": {"+2": -0.45, "+1": -0.33, "0": 0.78}}, "rev-vdW-DF2": {"program": "VASP, shifted towards our DFT code", "charge": 1, "energy_eV": 1.59}, "agreement": {"on_the_sign": "they agree", "spread_eV": 0.81, "spread_as_percent_of_the_mean_size": 66}}, "explaining_quantities": {"about": "These are for the first supercell, and the charges that came out stable, except those whose energy is only an estimate. Each functional relaxes from the last one's structure, and stops once it's predicted to gain under 8 meV more (16 in r²SCAN, after its first step), so distances may be a few hundredths of an Å off its own minimum, or still the last one's. One k-point can split bonds that should be equal, by as much as 6% for a soft centre in a narrow gap, and so a splitting of that size doesn't show a real distortion. A guest's move off its site may be false too. Orbitals are Kohn–Sham ones at the supercell's one k-point, which misses the band edges, and count from that functional's own valence-band top with no correction for the cell's charge, so they aren't transition levels. The nearest atoms needn't all be bonded.", "host_band_edges_on_r²SCAN+rVV10's_structure_with_the_mean_potentials_aligned": {"r²SCAN+rVV10": {"valence_band_top_eV": 0.0, "conduction_band_bottom_eV": 2.4}, "HSE06": {"valence_band_top_eV": -0.29, "conduction_band_bottom_eV": 2.46}}, "host_static_permittivity_in_r²SCAN_principal_values": [7.9, 7.9, 7.9], "r²SCAN+rVV10": {"moments_and_shares": "within VASP's atomic spheres", "nearest_atoms_of_the_replaced_atom_Å": {"Te": [2.79, 2.78, 2.79, 2.79]}, "by_charge": {"+2": {"nearest_atoms_Å": {"Te": [2.65, 2.65, 2.66, 2.66]}, "guest_off_its_site_Å": 0.01, "largest_move_of_a_host_atom_Å": 0.14, "the_cell's_moment_μB": 0, "highest_filled_orbital": {"eV": -0.38, "percent_on_the_guest": 0}, "lowest_empty_orbital": {"eV": 0.99, "percent_on_the_guest": 87}}, "+1": {"nearest_atoms_Å": {"Te": [2.72, 2.72, 2.73, 2.73]}, "guest_off_its_site_Å": 0.01, "largest_move_of_a_host_atom_Å": 0.09, "the_cell's_moment_μB": 1, "moment_on_the_guest_μB": 0.96, "highest_filled_orbital": {"eV": 0.58, "percent_on_the_guest": 83}, "lowest_empty_orbital": {"eV": 1.16, "percent_on_the_guest": 90}}, "0": {"nearest_atoms_Å": {"Te": [2.8, 2.8, 2.81, 2.81]}, "guest_off_its_site_Å": 0.0, "largest_move_of_a_host_atom_Å": 0.02, "the_cell's_moment_μB": 2, "moment_on_the_guest_μB": 1.64, "highest_filled_orbital": {"eV": 1.39, "percent_on_the_guest": 92}, "lowest_empty_orbital": {"eV": 2.77, "percent_on_the_guest": 75}}}}, "HSE06": {"moments_and_shares": "Hirshfeld's and Voronoi's, in our DFT code", "nearest_atoms_of_the_replaced_atom_Å": {"Te": [2.79, 2.78, 2.79, 2.79]}, "by_charge": {"+2": {"nearest_atoms_Å": {"Te": [2.61, 2.61, 2.61, 2.61]}, "guest_off_its_site_Å": 0.01, "largest_move_of_a_host_atom_Å": 0.18, "the_cell's_moment_μB": 0, "highest_filled_orbital": {"eV": -0.39, "percent_on_the_guest": 0}, "lowest_empty_orbital": {"eV": 1.64, "percent_on_the_guest": 69}}, "+1": {"nearest_atoms_Å": {"Te": [2.71, 2.71, 2.71, 2.72]}, "guest_off_its_site_Å": 0.01, "largest_move_of_a_host_atom_Å": 0.09, "the_cell's_moment_μB": 1, "moment_on_the_guest_μB": 0.98, "highest_filled_orbital": {"eV": -0.14, "percent_on_the_guest": 37}, "lowest_empty_orbital": {"eV": 1.99, "percent_on_the_guest": 76}}, "0": {"no_atom_moved_in_this_functional": true, "nearest_atoms_Å": {"Te": [2.8, 2.8, 2.81, 2.81]}, "guest_off_its_site_Å": 0.0, "largest_move_of_a_host_atom_Å": 0.02, "the_cell's_moment_μB": 2, "moment_on_the_guest_μB": 1.78, "highest_filled_orbital": {"eV": 0.81, "percent_on_the_guest": 73}, "lowest_empty_orbital": {"eV": 3.45, "percent_on_the_guest": 28}}}}, "DD-RSH-CAM": {"moments_and_shares": "Hirshfeld's and Voronoi's, in our DFT code", "nearest_atoms_of_the_replaced_atom_Å": {"Te": [2.78, 2.78, 2.78, 2.78]}, "by_charge": {"+1": {"nearest_atoms_Å": {"Te": [2.73, 2.73, 2.73, 2.74]}, "guest_off_its_site_Å": 0.0, "largest_move_of_a_host_atom_Å": 0.07, "the_cell's_moment_μB": 1, "moment_on_the_guest_μB": 1.01, "highest_filled_orbital": {"eV": -0.36, "percent_on_the_guest": 1}, "lowest_empty_orbital": {"eV": 2.78, "percent_on_the_guest": 71}}, "0": {"nearest_atoms_Å": {"Te": [2.85, 2.85, 2.85, 2.85]}, "guest_off_its_site_Å": 0.0, "largest_move_of_a_host_atom_Å": 0.07, "the_cell's_moment_μB": 2, "moment_on_the_guest_μB": 1.84, "highest_filled_orbital": {"eV": 0.0, "percent_on_the_guest": 44}, "lowest_empty_orbital": {"eV": 4.17, "percent_on_the_guest": 11}}}}}, "structure": {"host": {"relaxed_in": "r²SCAN+rVV10", "relaxed_by": "our DFT code", "cell": {"a": 6.458}, "sites": [["Mg", "3c", 0, 0.5, 0.5], ["Cd", "1a", 0, 0, 0], ["Te", "4e", 0.2529, 0.2529, 0.2529]], "starting_structure": "an ordered model of a disordered alloy, made by putting other elements into a structure from the Materials Project or the Crystallography Open Database and relaxing it with the learned potential PET-OMat"}, "defect_in_r²SCAN+rVV10": {"supercell_vectors_Å": [[6.458, -6.458, 6.458], [6.458, -6.458, -6.458], [6.458, 12.917, 0.0]], "the_16_nearest_atoms_from_the_guest_by_charge_Å": {"+2": [["Te", 1.54, 1.53, 1.53], ["Te", -1.53, -1.54, 1.53], ["Te", -1.53, 1.54, -1.53], ["Te", 1.53, -1.54, -1.53], ["Mg", -3.24, -0.07, -3.24], ["Mg", 3.25, 0.06, -3.24], ["Mg", -3.27, 0.04, 3.24], ["Mg", -3.26, 3.26, 0.05], ["Mg", -3.27, -3.25, -0.06], ["Mg", 3.28, -0.05, 3.24], ["Mg", 3.25, -3.27, 0.05], ["Mg", 3.28, 3.24, -0.06], ["Cd", -0.08, 3.3, 3.27], ["Cd", 0.12, 3.29, -3.28], ["Cd", 0.08, -3.31, 3.27], ["Cd", -0.11, -3.3, -3.29]], "+1": [["Te", 1.57, 1.57, 1.58], ["Te", -1.55, -1.58, 1.58], ["Te", -1.56, 1.58, -1.58], ["Te", 1.56, -1.59, -1.58], ["Mg", -3.22, -0.04, -3.23], ["Mg", 3.24, 0.03, -3.22], ["Mg", -3.24, -3.23, -0.03], ["Mg", -3.24, 0.02, 3.23], ["Mg", -3.23, 3.24, 0.03], ["Mg", 3.25, 3.22, -0.03], ["Mg", 3.26, -0.03, 3.23], ["Mg", 3.24, -3.24, 0.03], ["Cd", -0.04, 3.27, 3.26], ["Cd", 0.07, 3.26, -3.26], ["Cd", -0.06, -3.27, -3.26], ["Cd", 0.05, -3.28, 3.26]], "0": [["Te", 1.65, 1.6, 1.6], ["Te", -1.65, -1.6, 1.6], ["Te", 1.65, -1.6, -1.61], ["Te", -1.65, 1.61, -1.6], ["Cd", 0.0, 3.23, 3.23], ["Cd", 0.0, -3.24, 3.23], ["Cd", 0.0, 3.23, -3.24], ["Mg", -3.24, -0.01, -3.23], ["Mg", 3.24, 0.01, -3.24], ["Cd", 0.0, -3.23, -3.24], ["Mg", 3.24, -3.24, 0.01], ["Mg", -3.24, -3.24, -0.01], ["Mg", 3.24, 3.24, -0.01], ["Mg", 3.23, -0.01, 3.24], ["Mg", -3.24, 0.0, 3.24], ["Mg", -3.24, 3.24, 0.0]]}}}, "notes": {"on all the methods": ["Charges from +2 to −4 were calculated, in a supercell of 48 atoms whose images lie 11.2 Å apart. There, at one mean-value k-point, away from Γ, VASP relaxed 56 defect structures with PBEsol, and then, with r²SCAN+rVV10, the best at each charge that the defect held. A relaxation stops, often at its first step in the second functional, once it is predicted to gain under 4 meV more in the first or 8 meV in the second (16 after its first step), and that gain is counted. One that runs out of steps may have up to 50 meV left. The size correction (after Kumagai and Oba) uses a static permittivity of 7.9. Of the structures in PBEsol, 16 began from random distortions, at charges of +2, +1, 0 and −1. Where PBEsol left other forms near the best there, the lowest few were relaxed in r²SCAN+rVV10 too. Last, six in PBEsol began from the best structure of a nearby charge. That stage found no clearly lower state that is counted.", "Only the nearest neighbours are listed, so longer bonds may be left out.", "Every value leaves out spin–orbit coupling, which in r²SCAN+rVV10 narrows the host's gap by 0.26 eV (11%).", "The host was relaxed with its symmetry kept. On a coarser k-mesh that both codes took, VASP's gap with the supercell's PAW files differs from our DFT code's in HSE06 by −0.081 eV (−3.0%), and in DD-RSH-CAM by −0.085 eV (−2.5%). The conduction-band bottom is set by our DFT code's gap, so depths below it from VASP's cells would change by as much against VASP's own.", "DD-RSH-CAM's share of exact exchange comes from the electronic permittivity in r²SCAN, and wasn't made self-consistent. Fitted to the screening in the random-phase approximation on r²SCAN's bands, its inverse range is 1.11 Å⁻¹.", "The search can still miss a lower structure. In 91 settled defects of a random sample, twelve further random starting structures at each charge that they held lowered the least energy at some Fermi level by over 0.1 eV in 11, in r²SCAN's first supercell. The median of those falls was 0.4 eV (17% of the gap), and the largest 1.9 eV. Counting unstable charges too, 27 of 424 states fell by over 0.1 eV. This record's values include no such further random structures.", "To scale any error here, 0.1 eV is 3.6% of this crystal's gap in HSE06. The tests and other runs of ours that the methods' notes cite mostly used earlier builds of the programs."], "on r²SCAN+rVV10": ["Aligned by the mean electrostatic potential, HSE06's valence-band top lies 0.29 eV below r²SCAN+rVV10's, and its conduction-band bottom 0.06 eV above r²SCAN+rVV10's, whose gap is 2.40 eV with the supercell's settings. Unless it is said below, a deep level stays put while those edges move, so its depth changes by that edge's shift.", "With r²SCAN+rVV10, VASP also relaxed the states that are stable or nearly so in a larger supercell, of 96 atoms whose images lie 15.8 Å apart, and corrected them likewise. That changed their energies by −0.05 eV at +2, −0.03 eV at +1 and −0.01 eV at 0. The results include those changes, while the structures and the relaxation that follows a capture are the first cell's. Any other charge takes the change of the nearest one that was repeated. Counting from the valence-band top, the first cell alone gave (+2/+1) at 0.55 eV; (+1/0) at 1.30 eV.", "No negative state was found to be stable in the gap (though the crossing (0/−1) lies only 0.50 eV inside the conduction band).", "At a charge of +2, it has 4 Te at 2.66 Å, where Mg had 4 Te at 2.79 Å. At a charge of +1, with one unpaired electron and 89% of the atoms' spin on one Ti, it has 4 Te at 2.72 Å, where Mg had 4 Te at 2.79 Å. At a charge of 0, with two unpaired electrons and 93% of the atoms' spin on one Ti, it has 4 Te at 2.80 Å, where Mg had 4 Te at 2.79 Å.", "These energies put the crystal 1 meV per atom above its competing phases of other formulas, which is within the functional's error, so it is taken as level with them, which narrows the chemical potentials' range or fixes them.", "At a charge of +1 the defect can capture an electron from the conduction-band bottom, which frees 1.44 eV. The atoms then move, by 3.0 amu^½ Å in mass-weighted distance, and give 0.25 eV to phonons, so the emission peaks at 1.19 eV. Of that relaxation, 0.09 eV is the correction for the cell's size, mostly for the ions' polarisation beyond it. The motion and its forces are only those within the cell. By the forces that set off that motion, the phonons' mean energy is 24 meV, and so the Huang–Rhys factor is 11. That makes the band 0.18 eV wide at half its height in the cold, and 0.28 eV at 300 K. The two states' parabolas cross 1.4 eV up, which is the classical barrier to capture without light. Any error in HSE06's gap passes into these energies. Stiff modes rule the phonons' mean energy, so the Huang–Rhys factor is a lower bound. This isn't the light of a transition within Ti's own d or f shells, which wasn't calculated. In our tests of an earlier version of this method in GaN, emission peaks were 0.15 to 0.9 eV too low, or 4 to 26% of its gap.", "Where Ti has a partly filled d or f shell, its levels are less sure, since r²SCAN misplaces such a shell.", "With the Fermi level at the valence-band top, the formation energy is 11.14 eV at a charge of −3 and 14.73 eV at −4. By these runs those charges are never stable, and in a larger cell the defect may not keep them.", "With the Fermi level less than 0.45 eV above the valence-band top its energy is below zero, so it would form until it had pushed the Fermi level back.", "HSE06 often makes so wide a gap too narrow, by a few tenths of an eV or, in the widest, by over 2 eV, so levels may lie further from one edge or both than is given, and one just inside the true gap may be missed. The edges' error also passes into the formation energies of charged states, and of those with a shallow or localised carrier.", "The chemical potentials rest on energies at 0 K in r²SCAN+rVV10, by our DFT code, of the elements, the host and any competing phases, each relaxed within its symmetry and searched for lower magnetic states in small cells. Those phases were picked from lists of known and predicted crystals by earlier calculations and learned potentials' estimates, so one may have been missed. Unmeasured cells that seem to be only the host with a little of the guest weren't counted."], "on HSE06": ["Our DFT code then relaxed the perfect cell and seven of the defect's structures in HSE06, on the same lattice but without dispersion forces. The perfect cell's atoms hardly moved. The valence-band top and the gap of 2.75 eV are HSE06's by our DFT code for the crystal's own cell, whose atoms were relaxed likewise, but on a k-mesh and with its symmetry kept. That hardly changed the gap.", "At each structure's end our DFT code searched for a lower electronic state, with the net spin free. The atoms were held in that search, so it can miss a state that is lower only once they have moved. For the states that count it found none more than 0.03 eV lower.", "With r²SCAN+rVV10, VASP also relaxed the states that are stable or nearly so in a larger supercell, of 96 atoms whose images lie 15.8 Å apart, and corrected them likewise. That changed their energies by −0.05 eV at +2, −0.03 eV at +1 and −0.01 eV at 0. HSE06 wasn't run in that cell, and its energies at those charges are given the same changes. Any other charge takes the change of the nearest one that was repeated.", "As the Fermi level rises through the gap, the defect's charge goes from +2 to +1, then 0. (+2/+1) lies 0.12 eV above the valence-band top and 2.63 eV below the conduction-band bottom. (+1/0) lies 1.11 eV above the valence-band top and 1.65 eV below the conduction-band bottom. No negative state was found to be stable in the gap.", "Counting from the valence-band top, the study from r²SCAN+rVV10's energies, in the same gap, has (+2/+1) at 0.57 eV; (+1/0) at 1.31 eV.", "At a charge of +2, it has 4 Te at 2.61 Å, where Mg had 4 Te at 2.79 Å. At a charge of +1, with one unpaired electron and 97% of the atoms' spin on one Ti, it has 4 Te at 2.71 Å, where Mg had 4 Te at 2.79 Å. At a charge of 0, with two unpaired electrons and 90% of the atoms' spin on one Ti, it has 4 Te at 2.80 Å, where Mg had 4 Te at 2.79 Å.", "The defect's own relaxation in HSE06 gained 0.02 eV at +2, 0.01 eV at +1, 0.00 eV at 0, 0.01 eV at −1, 0.01 eV at −2, 0.02 eV at −3 and 0.01 eV at −4.", "At a charge of +1 the defect can capture an electron from the conduction-band bottom, which frees 1.65 eV. The atoms then move, by 2.9 amu^½ Å in mass-weighted distance, and give 0.31 eV to phonons, so the emission peaks at 1.34 eV. Of that relaxation, 0.09 eV is the correction for the cell's size, mostly for the ions' polarisation beyond it. The motion and its forces are only those within the cell. By the forces that set off that motion, the phonons' mean energy is 22 meV, and so the Huang–Rhys factor is 14. That makes the band 0.20 eV wide at half its height in the cold, and 0.31 eV at 300 K. The two states' parabolas cross 1.4 eV up, which is the classical barrier to capture without light. Any error in HSE06's gap passes into these energies. Stiff modes rule the phonons' mean energy, so the Huang–Rhys factor is a lower bound. This isn't the light of a transition within Ti's own d or f shells, which wasn't calculated. This hybrid's light, as it's calculated here, wasn't checked against measurement.", "Where Ti has a partly filled d or f shell, its levels are less sure, since its starting structures and spins come from semilocal functionals, and a hybrid too can misplace such a shell. That near the valence-band top, and at so high a charge, (+2/+1) may not lie in the gap at all, given the error of the correction for the cell's size.", "HSE06 often makes so wide a gap too narrow, by a few tenths of an eV or, in the widest, by over 2 eV, so levels may lie further from one edge or both than is given, and one just inside the true gap may be missed."], "on DD-RSH-CAM": ["Our DFT code then relaxed the perfect cell and seven of the defect's structures in DD-RSH-CAM, on the same lattice but without dispersion forces. The perfect cell's atoms moved by up to 0.01 Å, which gained 0.00 eV, and the defect's structures were given the same moves beforehand. The valence-band top and the gap of 3.36 eV are DD-RSH-CAM's by our DFT code for the crystal's own cell, whose atoms were relaxed likewise, but on a k-mesh and with its symmetry kept. That narrowed the gap by 0.01 eV. DD-RSH-CAM's share of exact exchange falls from 100% at short range to 18% at long range, which is the inverse of the crystal's electronic permittivity, and is half way between at 0.4 Å.", "At each structure's end our DFT code searched for a lower electronic state, with the net spin free. The atoms were held in that search, so it can miss a state that is lower only once they have moved. For the states that count it found none more than 0.03 eV lower.", "With r²SCAN+rVV10, VASP also relaxed the states that are stable or nearly so in a larger supercell, of 96 atoms whose images lie 15.8 Å apart, and corrected them likewise. That changed their energies by −0.05 eV at +2, −0.03 eV at +1 and −0.01 eV at 0. DD-RSH-CAM wasn't run in that cell, and its energies at those charges are given the same changes. Any other charge takes the change of the nearest one that was repeated.", "As the Fermi level rises through the gap, the defect's charge goes from +1 to 0. (+1/0) lies 1.10 eV above the valence-band top and 2.25 eV below the conduction-band bottom. No negative state was found to be stable in the gap (though the crossing (0/−2) lies only 0.23 eV inside the conduction band).", "Counting from the valence-band top, the study from r²SCAN+rVV10's energies, in HSE06's gap of 2.8 eV, has (+2/+1) at 0.57 eV; (+1/0) at 1.31 eV. That puts (+2/+1) 2.18 eV and (+1/0) 1.44 eV below HSE06's conduction-band bottom.", "At a charge of +1, with one unpaired electron and 97% of the atoms' spin on one Ti, it has 4 Te at 2.73 Å, where Mg had 4 Te at 2.78 Å. At a charge of 0, with two unpaired electrons and 92% of the atoms' spin on one Ti, it has 4 Te at 2.85 Å, where Mg had 4 Te at 2.78 Å.", "The defect's own relaxation in DD-RSH-CAM gained 0.02 eV at +2, 0.02 eV at +1, 0.01 eV at 0, 0.02 eV at −1, 0.04 eV at −2, 0.05 eV at −3 and 0.04 eV at −4.", "At a charge of +1 the defect can capture an electron from the conduction-band bottom, which frees 2.25 eV. The atoms then move, by 3.2 amu^½ Å in mass-weighted distance, and give 0.34 eV to phonons, so the emission peaks at 1.91 eV. Of that relaxation, 0.10 eV is the correction for the cell's size, mostly for the ions' polarisation beyond it. The motion and its forces are only those within the cell. By the forces that set off that motion, the phonons' mean energy is 22 meV, and so the Huang–Rhys factor is 16. That makes the band 0.20 eV wide at half its height in the cold, and 0.32 eV at 300 K. The two states' parabolas cross 2.7 eV up, which is the classical barrier to capture without light. Any error in DD-RSH-CAM's gap passes into these energies. Stiff modes rule the phonons' mean energy, so the Huang–Rhys factor is a lower bound. This isn't the light of a transition within Ti's own d or f shells, which wasn't calculated. This hybrid's light, as it's calculated here, wasn't checked against measurement.", "Where Ti has a partly filled d or f shell, its levels are less sure, since its starting structures and spins come from semilocal functionals, and a hybrid too can misplace such a shell."]}, "run_times": ["HSE06 single point, with a search for lower states, in our DFT code, 2 runs (48 atoms): 219 to 621 s each on 8 vCPUs (AMD EPYC, Intel Xeon).", "HSE06 relaxation, with a search for lower states, in our DFT code, 8 runs (48 atoms): 130 to 1,690 s each on 8 vCPUs (AMD EPYC, Intel Xeon).", "HSE06 band edges of the host in our DFT code, 2 runs (8 atoms): 9 to 11 s each on 16 vCPUs (AMD EPYC).", "HSE06 relaxation of the host's own cell in our DFT code (8 atoms): 12 s on 8 vCPUs (Intel Xeon).", "DD-RSH-CAM single point, with a search for lower states, in our DFT code, 2 runs (48 atoms): 329 to 954 s each on 8 vCPUs (AMD EPYC, Intel Xeon).", "DD-RSH-CAM relaxation, with a search for lower states, in our DFT code, 8 runs (48 atoms): 253 to 2,260 s each on 8 vCPUs (AMD EPYC, Intel Xeon).", "DD-RSH-CAM band edges of the host in our DFT code, 2 runs (8 atoms): 10 to 13 s each on 16 vCPUs (AMD EPYC).", "DD-RSH-CAM relaxation of the host's own cell in our DFT code (8 atoms): 51 s on 8 vCPUs (Intel Xeon).", "HSE06 single point of a reference in our DFT code, 2 runs (2 atoms): 21 to 37 s each on 8 vCPUs (AMD EPYC, Intel Xeon).", "r²SCAN+rVV10 single point, with a search for lower states, in our DFT code, 4 runs (48 atoms): 92 to 167 s each on 8 vCPUs (Intel Xeon).", "r²SCAN+rVV10 single point of a reference in our DFT code, 2 runs (2 atoms): 4 to 9 s each on 8 vCPUs (AMD EPYC).", "G₀W₀ of the host in our DFT code (8 atoms): 9 s on 16 vCPUs (AMD EPYC).", "G₀W₀ of a doped supercell in our DFT code (48 atoms): 70 s on 16 vCPUs (AMD EPYC)."]}